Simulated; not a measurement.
{"formula": "InSb", "space_group": "P6_3mc", "property": "Seebeck coefficient against doping and temperature", "of": {"carriers": "electrons"}, "method": {"name": "Boltzmann equation at a constant relaxation time, on HSE06's bands with spin–orbit coupling, as our own script fitted them to its levels and r²SCAN's", "program": "The DFT code and BoltzTraP2 26.3.1", "known_error": "In our tests on five undoped semimetals at 300 K, it had the wrong sign in two, and missed the measured coefficients by 8 to 79 μV/K, while it gave another, Fe₂VAl, a false gap of about 1 eV. In later tests with the DFT code on ScAs and WSi₂, whose bands overlap by over 1 eV, it had the right signs, and missed their small coefficients by up to 7 μV/K. In our tests on 16 doped crystals with gaps under 1 eV in r²SCAN, it missed 66 measured coefficients by 20 μV/K in the median, and nine in ten by under 70."}, "notes": ["BoltzTraP2 interpolated the bands from 61 k-points that symmetry leaves distinct, and misses further points near the edges by about 7 meV.", "The undoped values hang on the gap, and the coefficient above all on the assumption that electrons and holes have the same relaxation time. At 300 K they hold only for a perfect crystal, since a real one's defects can outnumber so few carriers.", "Each mass is that of one parabolic band with as many electrons and the same conductivity or Seebeck coefficient. Those are of the electrons alone, and count the undoped crystal's own among them.", "The values without an axis are for grains of all orientations side by side.", "While one sign of carrier conducts, the coefficient depends on how the relaxation time changes with energy, and not on its length. The second set of values has scattering in proportion to the density of states, which in doped crystals missed measurements by more, nearly always falling short, and sometimes had the wrong sign.", "Doping only moves the Fermi level in the static crystal's bands, which is crude at 10²¹ per cm³. Phonon drag and polarons are left out, and whether the crystal can be so doped or so heated isn't calculated.", "The remaining notes are on the crystal's structure and ground state.", "A real form can lie above another if it is made at high pressure or temperature. DFT can also misrank two forms, as r²SCAN puts rutile above anatase, and hcp Co above bcc.", "With spin–orbit coupling a gap in r²SCAN+rVV10 is usually too narrow, so it needn't be nearer the real one than the gap without."], "caution": "Some of these results are doubtful; see the notes after them.", "structure": {"cell": {"a": 4.597, "c": 7.575}, "sites": [["In", "2b", "1/3", "2/3", 0], ["Sb", "2b", "1/3", "2/3", 0.3737]], "relaxed_in": "r²SCAN+rVV10", "starting_structure": "a calculated one from the Materials Project"}, "values": {"net_doping_per_cm3": [1e+18, 1e+19, 1e+20, 1e+21], "seebeck_coefficient_microvolt_per_K": {"300 K": [-73, -30, null, null], "600 K": [-128, -75, null, null], "900 K": [-130, -124, null, null]}, "seebeck_coefficient_with_scattering_by_density_of_states_microvolt_per_K": {"300 K": [-18, 22, null, null], "600 K": [-52, 24, null, null], "900 K": [-59, 10, null, null]}, "seebeck_coefficient_by_axis_microvolt_per_K": {"a": {"300 K": [-71, -36, null, null], "600 K": [-125, -87, null, null], "900 K": [-131, -138, null, null]}, "c": {"300 K": [-79, -20, null, null], "600 K": [-135, -53, null, null], "900 K": [-128, -93, null, null]}}, "conductivity_over_relaxation_time_1e18_per_ohm_m_s": {"300 K": [0.8, 3.9, null, null], "600 K": [0.78, 3.7, null, null], "900 K": [1.1, 3.4, null, null]}, "conductivity_over_relaxation_time_by_axis_1e18_per_ohm_m_s": {"a": {"300 K": [0.8, 3.8, null, null], "600 K": [0.77, 3.7, null, null], "900 K": [1.1, 3.5, null, null]}, "c": {"300 K": [0.8, 4.2, null, null], "600 K": [0.8, 3.8, null, null], "900 K": [1.1, 3.2, null, null]}}, "undoped_seebeck_coefficient_microvolt_per_K": {"300 K": -193, "600 K": -130, "900 K": -115}, "undoped_seebeck_coefficient_with_scattering_by_density_of_states_microvolt_per_K": {"300 K": -202, "600 K": -102, "900 K": -74}, "undoped_seebeck_coefficient_by_axis_microvolt_per_K": {"a": {"300 K": -179, "600 K": -121, "900 K": -113}, "c": {"300 K": -225, "600 K": -148, "900 K": -119}}, "undoped_conductivity_over_relaxation_time_1e18_per_ohm_m_s": {"300 K": 0.047, "600 K": 0.38, "900 K": 0.96}, "undoped_conductivity_over_relaxation_time_by_axis_1e18_per_ohm_m_s": {"a": {"300 K": 0.049, "600 K": 0.39, "900 K": 0.96}, "c": {"300 K": 0.044, "600 K": 0.38, "900 K": 0.95}}, "undoped_carriers_of_each_sign_per_cm3": {"300 K": 3.4e+16, "600 K": 4.4e+17, "900 K": 1.6e+18}, "fermi_level_above_the_conduction_band_bottom_eV": {"300 K": [0.15, 0.41, null, null], "600 K": [0.12, 0.38, null, null], "900 K": [0.14, 0.33, null, null]}, "conductivity_mass_in_electron_masses": {"300 K": [0.035, 0.072, null, null], "600 K": [0.04, 0.076, null, null], "900 K": [0.055, 0.084, null, null]}, "seebeck_mass_in_electron_masses": {"300 K": [0.025, 0.047, null, null], "600 K": [0.029, 0.06, null, null], "900 K": [0.041, 0.074, null, null]}, "highest_power_factor_over_relaxation_time_1e10_W_per_m_K2_s": {"300 K": 1.1, "600 K": 4.5, "900 K": 11}, "doping_at_that_power_factor_per_cm3": {"300 K": 2e+19, "600 K": 3e+19, "900 K": 3e+19}, "seebeck_coefficient_at_that_power_factor_microvolt_per_K": {"300 K": -43, "600 K": -82, "900 K": -117}, "with_a_coefficient_of_at_least_100_microvolt_per_K": {"highest_power_factor_over_relaxation_time_1e10_W_per_m_K2_s": {"300 K": 0.46, "600 K": 1.5}, "doping_at_that_power_factor_per_cm3": {"300 K": 3e+17, "600 K": 3e+18}, "seebeck_coefficient_at_that_power_factor_microvolt_per_K": {"300 K": -117, "600 K": -100}}, "gap_of_these_bands_eV": 0.12}, "ground_state": {"method": "r²SCAN+rVV10", "program": "dft", "energy_above_hull_meV_per_atom": 9, "magnetic_order": "none"}, "notes_on_the_results": {"notes": ["The bands are r²SCAN's, corrected by a fit to HSE06's own levels at 49 k-points. Near the edges the fit misses a point that is left out of it by about 16 meV, on average.", "The bands have a gap of 0.12 eV, against next to no gap or overlap in r²SCAN with spin–orbit coupling. A narrow gap or an overlap can change much with the method, and these results with it.", "Within 0.3 eV of their bottom, the conduction bands have minima at Γ (one valley).", "The undoped crystal's own electrons and holes change the coefficient by 10 μV/K or more up to 10¹⁸ per cm³ at 600 K and up to 10¹⁸ at 900 K, and the second set's often at heavier doping and lower temperature too. Those values hang on the gap, and on giving electrons and holes the same relaxation time.", "A null Seebeck coefficient at one doping is where the Fermi level would lie over 0.5 eV beyond the gap, which wasn't calculated.", "The highest power factor is sought among the dopings of 10¹⁷ to 10²¹ per cm³ that give the coefficient the carriers' own sign, and leave the Fermi level within 0.5 eV of the gap. At 300, 600 and 900 K it is still rising at one of those limits. At 300 and 600 K its coefficient is under 100 μV/K in size, so the carriers' own conduction of heat would leave a poor thermoelectric.", "The remaining notes are on the crystal's structure and ground state.", "The crystal lies 9 meV per atom above another structure of this formula, a measured one (COD 9008853) in space group F-43m.", "In r²SCAN+rVV10, a gap as narrow as this crystal's is often half the real one, or less."]}, "run_times": {"this_property": ["r²SCAN single point, 2 runs (4 atoms): 12 s (75 k-points) and 14 s (320 k-points) on 4 vCPUs (Intel Xeon).", "r²SCAN single point with band energies, 2 runs (4 atoms, 196 k-points): 13 s (bands at 3 k-points) and 25 s (bands at 90 k-points) on 4 vCPUs (Intel Xeon).", "r²SCAN+SOC single point with band energies, 5 runs (4 atoms, 196 k-points): from 18 s (bands at 9 k-points) to 57 s (bands at 30 k-points) on 4 vCPUs (Intel Xeon), summing to 2.8 min.", "Gaussian-process model of a hybrid's correction to the bands, 4 runs: 1 to 2 s each on 4 vCPUs (AMD EPYC), summing to 5 s.", "HSE06+SOC single point with band energies, 3 runs (4 atoms, 75 k-points, light settings): from 72 s (bands at 7 k-points) to 2.1 min (bands at 18 k-points) on 16 vCPUs (AMD EPYC), summing to 4.7 min.", "BoltzTraP2, band interpolation and Boltzmann transport (4 atoms, 12 bands, 61 irreducible k-points): 13 s on 4 vCPUs (AMD EPYC).", "BoltzTraP2, band interpolation and search for valleys (4 atoms, 12 bands, 61 irreducible k-points): 10 s on 4 vCPUs (AMD EPYC).", "Together these used 93 vCPU-minutes."]}}